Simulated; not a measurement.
{"formula": "Co2FeGa", "space_group": "Fm-3m", "property": "surface energy and work function", "of": {"face": "(1 1 1)", "terminations": ["half a plane of Co, with Fe at 0.82 Å beneath it as cut", "half a plane of Co, with Ga at 0.82 Å beneath it as cut"]}, "method": {"name": "r²SCAN on a slab", "program": "dft", "known_error": "In our r²SCAN tests on four faces of Fe and Ni, work functions were 0.25 to 1.0 eV too low, and Fe's mean surface energy matched measurement; other magnets' are untested."}, "notes": ["The slab was started in the crystal's magnetic order, and no other was tried at the face.", "The surface stress is rough: in our test on one face of a metal, it went from 0.8 to 1.9 N/m with the mesh and the thickness.", "The moments are sizes, for each element's outermost atoms, however deep those lie. Each is within a sphere whose radius is about 0.4 of its atom's shortest bond, so a change in that bond at the face changes the value by that alone.", "The cut leaves half of one plane on each side, and a face that ends in a whole plane can have very different values.", "The cut breaks 21.5 Co–Co (2.84 Å), 21.5 Co–Fe (2.46 Å), 21.5 Co–Ga (2.46 Å) and 21.5 Fe–Ga (2.84 Å) bonds per nm², for the two new faces together.", "The slab's two sides differ, so its energy and stress are their means, and any pair of numbers is in the order of the terminations.", "The slab is bare and stoichiometric. A learned potential (PET-OMat) chose its cut and starting positions, from which r²SCAN relaxed it, with its middle held. A reconstruction may have been missed, and no other thickness was tried.", "The remaining notes are on the crystal's structure and ground state.", "r²SCAN can give a metal moments that are too large, or that the real one lacks, and can choose the wrong order."], "structure": {"cell": {"a": 5.671}, "sites": [["Co", "8c", 0.25, 0.25, 0.25], ["Fe", "4a", 0, 0, 0], ["Ga", "4b", 0.5, 0.5, 0.5]], "relaxed_in": "r²SCAN", "starting_structure": "a measured one from the Crystallography Open Database", "slab": {"atoms": 32, "thickness_A": 13.1, "surface_cell": {"a": 4.01, "b": 6.95, "gamma": 90.0}}}, "values": {"mean_surface_energy_J_per_m2": 2.56, "work_function_eV": [4.09, 4.33], "mean_tensile_surface_stress_averaged_over_directions_N_per_m": 1.5, "outer_atoms_move_out_from_slab_middle_A": [{"Co": -0.09}, {"Co": -0.24}], "moment_within_spheres_of_topmost_atoms_μB": [{"Co": 1.91, "Fe": 3.05}, {"Co": 1.93, "Fe": 2.96}], "their_moment_within_spheres_in_the_crystal_μB": [{"Co": 1.32, "Fe": 2.95}, {"Co": 1.32, "Fe": 2.95}]}, "ground_state": {"method": "r²SCAN", "program": "dft", "energy_above_hull_meV_per_atom": 0, "magnetic_order": "ferromagnetic"}, "notes_on_the_results": {"notes": ["Another cut of this face gives 2.68 J/m², as the mean of its two sides.", "Another cut of this face gives 2.62 J/m²."]}, "run_times": {"this_property": ["The learned potential PET-OMat, first guess at the structure, which DFT may not use (4 atoms): 11 s on 4 vCPUs (AMD EPYC).", "The learned potential PET-OMat, screening and relaxations of candidate slabs, 3 runs (at most 96 atoms): from 21 s (1 face) to 45 s (7 faces) on 16 vCPUs, summing to 97 s.", "r²SCAN relaxation in a fixed cell, 6 runs (spin-polarised, cell with vacuum): from 3.1 min (16 atoms, 81 k-points, 4 steps) to 23 min (32 atoms, 54 k-points, 6 steps) on 16 vCPUs, summing to 68 min.", "r²SCAN single point, 8 runs (spin-polarised): from 85 s (16 atoms, 196 k-points, cell with vacuum) to 20 min (32 atoms, 112 k-points, cell with vacuum) on 16 vCPUs (AMD EPYC), summing to 55 min.", "r²SCAN single point, 3 runs (4 atoms, spin-polarised): from 2.1 min (3,920 k-points) to 4.3 min (4,620 k-points) on 4 vCPUs (AMD EPYC), summing to 8.7 min.", "Together these used 34 vCPU-hours.", "These runs were for 6 cuts of its faces together."]}}